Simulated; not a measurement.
{"formula": "Ba3Cu2O5", "space_group": "Immm", "property": "a calculation that gave no result", "of": {"calculation": "magnetocrystalline anisotropy", "settings": {"functional": "r2SCAN", "self-consistent": false}}, "method": {"name": "magnetocrystalline anisotropy, for the crystal as relaxed in r²SCAN", "program": "dft"}, "notes": ["The remaining notes are on the crystal's structure and ground state.", "r²SCAN can choose the wrong magnetic order, or give one to a crystal that really has none."], "caution": "The crystal's structure or ground state is in some doubt; see the notes after the results.", "structure": {"cell": {"a": 3.806, "b": 4.063, "c": 21.003}, "sites": [["Ba", "2a", 0, 0, 0], ["Ba", "4i", 0, 0, 0.1845], ["Cu", "4i", 0, 0, 0.4065], ["O", "2c", 0.5, 0.5, 0], ["O", "4i", 0, 0, 0.3147], ["O", "4j", 0.5, 0, 0.095]], "relaxed_in": "r²SCAN", "starting_structure": "a calculated one, made by putting other elements into a structure from the Materials Project or the Crystallography Open Database and relaxing it with the learned potential PET-OMat"}, "ground_state": {"method": "r²SCAN", "program": "dft", "energy_above_hull_meV_per_atom": 26, "magnetic_order": "antiferromagnetic"}, "notes_on_the_results": {"notes": ["The anisotropy is not settled, since second variation couldn't be solved, and self-consistent runs alone aren't made for an order of so low a symmetry. The finest k-mesh has 60 points, with a smearing of 0.05 eV.", "The remaining notes are on the crystal's structure and ground state.", "Without a U, the gap in r²SCAN of a compound with moments on an open d shell can be several times too narrow."]}, "run_times": {"this_calculation": ["r²SCAN single point with force-theorem magnetic anisotropy, stopped by an error (20 atoms, 60 k-points, spin-polarised): 67 s on 16 vCPUs (AMD EPYC).", "r²SCAN single point (20 atoms, 60 k-points, spin-polarised): 27 s on 16 vCPUs (AMD EPYC).", "pymatgen, Ewald sums of magnetic dipoles: 1 s on 4 vCPUs (AMD EPYC).", "Together these used 25 vCPU-minutes."]}}